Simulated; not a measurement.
{"formula": "La2Y2Co", "space_group": "C2/m", "property": "magnetic ordering temperature, exchange couplings and magnons", "method": {"name": "r²SCAN linear response, with a classical Monte Carlo", "program": "The DFT code and UppASD 6.0.2"}, "notes": ["These values belong to the calculated collinear order, which may well not be the real one, and another order would have others.", "The spins are turned slightly, with all the electrons free to relax, and the energy is mapped on E = −Σ J e·e over pairs of unit vectors, so a positive J favours parallel spins.", "The response is on a k-mesh of 384 points, with 112 empty bands and a smearing of 0.1 eV.", "The model leaves out anisotropy, which can hold a collinear order against a small gain.", "The Curie–Weiss temperature is much rougher than an ordering temperature, and can have the wrong sign where couplings compete.", "A coupling's neighbours are the number of such pairs that an atom of its first site has, on average.", "An element's sites are numbered as they come in the structure.", "The remaining notes are on the crystal's structure and ground state.", "r²SCAN puts the magnetic metals Cr, Fe and Co too low in energy beside many of their compounds, so one that has been made can seem unstable, most of all where that element is among its competing phases."], "caution": "Some of these results are doubtful; see the notes after them.", "values": {"curie_temperature_K": null, "mean_field_temperature_K": null, "curie_weiss_temperature_K": 42, "model_keeps_the_order": false, "magnon_bandwidth_meV": null, "mean_spins_within_spheres_μB": {"Y1": 0.1, "Co": 0.11}, "chief_couplings": [{"pair": "Y1–Co", "distance_Å": 2.72, "neighbours": 1, "J_meV": -1.52}, {"pair": "Y1–Co", "distance_Å": 4.16, "neighbours": 1, "J_meV": 0.48}, {"pair": "Y1–Co", "distance_Å": 5.7, "neighbours": 2, "J_meV": 0.53}, {"pair": "Y1–Co", "distance_Å": 5.96, "neighbours": 2, "J_meV": 0.41}, {"pair": "Y1–Y1", "distance_Å": 3.71, "neighbours": 2, "J_meV": 7.95}, {"pair": "Y1–Y1", "distance_Å": 4.1, "neighbours": 2, "J_meV": 2.02}, {"pair": "Y1–Y1", "distance_Å": 7.68, "neighbours": 2, "J_meV": 0.68}, {"pair": "Y1–Y1", "distance_Å": 9.14, "neighbours": 1, "J_meV": -0.23}, {"pair": "Co–Co", "distance_Å": 4.1, "neighbours": 2, "J_meV": -0.04}]}, "structure": {"cell": {"a": 24.334, "b": 4.103, "c": 6.194, "beta": 89.3}, "sites": [["La", "4i", 0.0532, 0, 0.2597], ["La", "4i", 0.3107, 0, 0.5582], ["Y", "4i", 0.1876, 0, 0.9585], ["Y", "4i", 0.4291, 0, 0.2332], ["Co", "4i", 0.1277, 0, 0.5901]], "relaxed_in": "r²SCAN", "starting_structure": "a calculated one from the Alexandria database"}, "ground_state": {"method": "r²SCAN", "program": "dft", "energy_above_hull_meV_per_atom": 75, "magnetic_order": "ferromagnetic"}, "notes_on_the_results": {"notes": ["No d or f shell in it has a moment of over 0.25 μB, so the model takes the atoms with the largest moments for its spins. Such moments needn't act as rigid spins, so its temperatures may be far off.", "In this calculation it is a metal.", "All of one atom's couplings add up to: Y1 +22.0, Co +1.62 meV. The model fades them out between 7 and 14 Å, and each sum is of the faded ones, though the chief couplings are given whole.", "Cooled in UppASD, the model ends in another collinear order, 0.16 meV per spin below this order. That gain is 2.6% of the cooled state's energy. In that state the Y1–Y1 pairs at 9.14 Å that are parallel in this order have a mean cosine of −1.00, and the Y1–Y1 pairs at 10.02 Å that are parallel in this order have a mean cosine of −1.00.", "In a classical Monte Carlo (UppASD) the cooled state orders at 25 K, against 81 K in mean field. Since that state isn't the collinear order that was calculated, neither of its temperatures is given as a value. Moments this small change their size as they turn, which the model leaves out, so the temperatures may be wrong by a factor of two or more.", "The remaining notes are on the crystal's structure and ground state.", "DFT often gives a metal weak moments that the real one lacks, so this one's may not be real."]}, "run_times": {"this_property": ["r²SCAN single point (10 atoms, 60 k-points, spin-polarised, light settings): 43 s on 4 vCPUs (Intel Xeon).", "r²SCAN single point with exchange couplings (10 atoms, 384 k-points, spin-polarised): 2.3 h on 16 vCPUs (Intel Xeon).", "UppASD, classical Heisenberg Monte Carlo temperature scan with the model's ground state (4 spins and 307 couplings per cell, supercells of some thousands of spins): 30 s on 16 vCPUs (AMD EPYC).", "Together these used 36 vCPU-hours."]}}